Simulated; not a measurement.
{"material": "amorphous Ge₅₁Ti₄₉ oxide", "family": "optical oxide films and glasses", "design": {"base": "Ti", "second": "Ge", "second_percent": 51, "third": null, "third_percent": 0, "fourth": null, "fourth_percent": 0}, "nominal_atomic_percent": {"Ge": 17.0, "O": 66.67, "Ti": 16.33}, "method": "One cell of this glass, which learned potentials quenched from the melt and DFT then relaxed. One cell's values scatter about the glass's. Springs kept the hot anions from pairing. So fast a quench leaves more disorder than a real glass has, and the composition may really crystallise or unmix. VASP then calculated the cells in r²SCAN+rVV10 at one k-point, without spin. A cell counts as relaxed if no force is over 0.15 eV/Å. A learned potential proposes how the ions follow a strain or a field, and directions in which it slides are pinned. That can leave one cell's modulus a fifth too high. The moduli are Voigt's averages, an upper bound. Neighbours are counted within 1.32 times the cation's usual distance to its three nearest anions, and their means are over the cations. The mean bond length averages each kind of bond's median. The formation energy is from the elements' crystals and molecules, whose runs had their own cutoff and k-meshes, with no correction. The electrons' responses are plain r²SCAN's. The spectrum is of independent electrons on a finer mesh, with the empty bands raised by HSE06's shift. Tauc's line is fitted where α is 30,000 to 200,000 per cm, and no gap is given where it ends well below the cells' lowest transitions. The index is at 633 nm, from ε∞ in a finite field, with that spectrum's dispersion.", "check_against_measurements": {"summary": "Against measurements on dense films and bulk glasses of oxides and oxynitrides, this method's mean error, and its root-mean-square error in a change, were: density 1% low and 5% (45 cases); Young's modulus 18% low and 21% (29 cases); index 1% high and 3% (34 cases); dielectric constant κ 3% low and 37% (76 cases); Tauc gap 13% low and 23% (31 cases, and 1 with no value). Over amorphous materials of all sorts, they were 1% high and 2% for 50 bond lengths, and 1% high and 13% for 53 coordination numbers. No formation energy or thermal conductivity was compared.", "properties": {"density": {"bar": "met", "least_change_taken_as_resolved": "12%"}, "Young's modulus": {"bar": "missed, with an error in a change of 21% (23% among films), against a bar of 11% and 64% for predicting no change", "least_change_taken_as_resolved": "26%"}, "refractive index": {"bar": "missed, with an error in a change of 4.1% among films, against a bar of 3.5% and 19% for predicting no change", "least_change_taken_as_resolved": "7%"}, "dielectric constant κ": {"bar": "missed, with an error in a change of 37% (45% among films), against a bar of 15% and 90% for predicting no change", "least_change_taken_as_resolved": "57%"}, "Tauc gap": {"bar": "missed, with an error in a change of 23%, against a bar of 9% and 39% for predicting no change", "least_change_taken_as_resolved": "26%"}, "mean bond length": {"bar": "missed, with an error in a change of 2.7% among films, against a bar of 2% and 22% for predicting no change", "least_change_taken_as_resolved": "4%"}, "mean coordination number": {"bar": "missed, with an error in a change of 13% (15% among films), against a bar of 10% and 69% for predicting no change", "least_change_taken_as_resolved": "17%"}}}, "atoms_in_the_cell": {"Ge": 17, "O": 66, "Ti": 16}, "density_g_per_cm3": 3.893, "youngs_modulus_gpa": 75.621, "mean_coordination": 4.727, "mean_bond_length_angstrom": 1.84, "formation_energy_ev_per_atom": -2.455, "static_dielectric_constant": 11.843, "refractive_index": 1.976, "tauc_gap_ev": 4.505, "bulk_modulus_gpa": 62.518, "shear_modulus_gpa": 29.121, "electronic_dielectric_constant": 3.748, "hse06_gap_between_levels_at_gamma_ev": 4.651, "failures": [], "structure_from_the_learned_potential": {"cubic_cell_side_angstrom": 10.949, "positions_angstrom": {"Ge": [[5.186, 5.432, 7.809], [0.707, 1.767, 7.852], [8.447, 4.12, 4.508], [9.677, 6.544, 10.729], [7.363, 10.206, 3.129], [8.787, 9.51, 9.594], [5.463, 1.741, 4.307], [3.31, 0.493, 8.095], [1.472, 6.987, 6.891], [3.602, 7.334, 4.369], [8.387, 1.876, 2.489], [1.178, 10.752, 1.972], [9.484, 6.872, 5.5], [10.214, 1.132, 10.792], [1.665, 9.876, 6.312], [9.92, 8.149, 2.678], [2.959, 4.498, 5.436]], "O": [[8.896, 8.543, 5.925], [3.328, 8.218, 2.941], [5.892, 10.169, 2.163], [5.226, 7.508, 4.928], [1.341, 0.79, 3.392], [1.544, 5.25, 6.189], [6.326, 4.174, 8.027], [9.458, 9.977, 8.107], [4.254, 5.301, 9.303], [2.795, 10.155, 1.47], [1.821, 3.688, 2.811], [0.904, 4.256, 8.562], [2.953, 2.826, 5.073], [0.382, 9.552, 5.203], [1.517, 6.539, 1.958], [9.218, 2.287, 0.753], [4.514, 5.505, 1.889], [4.193, 0.742, 3.637], [0.128, 2.776, 6.536], [6.55, 9.374, 7.204], [2.315, 6.724, 8.442], [8.696, 0.291, 5.684], [7.474, 1.143, 7.819], [7.246, 2.507, 9.769], [10.415, 7.183, 4.039], [4.268, 8.845, 8.954], [7.032, 9.905, 9.698], [8.867, 5.013, 10.561], [3.158, 5.629, 4.058], [3.225, 10.618, 6.498], [7.558, 3.262, 5.739], [5.17, 3.336, 3.63], [1.307, 8.715, 7.651], [5.616, 1.278, 5.954], [9.755, 4.982, 5.312], [1.3, 8.695, 10.758], [5.994, 7.232, 10.317], [3.433, 1.845, 1.659], [7.392, 5.007, 3.377], [2.428, 2.015, 8.092], [9.301, 2.946, 3.514], [9.432, 10.518, 10.841], [4.282, 5.082, 6.394], [9.677, 6.961, 1.441], [5.956, 7.005, 7.563], [8.868, 7.779, 9.767], [8.291, 8.686, 2.927], [7.733, 6.497, 5.539], [2.393, 10.508, 9.241], [0.357, 6.224, 10.237], [2.491, 7.867, 5.674], [10.641, 6.653, 6.931], [6.291, 4.749, 0.442], [0.409, 9.166, 2.24], [7.106, 2.907, 1.731], [5.391, 0.784, 0.164], [9.116, 4.035, 7.875], [8.79, 0.179, 2.436], [3.395, 7.36, 0.096], [2.558, 4.637, 0.232], [7.007, 1.198, 3.644], [0.729, 0.899, 0.713], [0.552, 0.224, 7.022], [10.544, 1.777, 9.213], [6.76, 9.75, 4.779], [4.962, 0.774, 8.457]], "Ti": [[6.016, 4.393, 2.391], [2.274, 8.074, 1.374], [5.92, 8.427, 8.885], [9.855, 10.08, 6.333], [10.691, 4.438, 7.069], [7.627, 3.057, 7.565], [6.313, 0.82, 9.622], [7.777, 3.661, 0.067], [4.836, 6.027, 10.916], [2.582, 5.082, 2.018], [6.731, 8.028, 5.782], [6.962, 0.083, 6.354], [1.789, 5.331, 9.664], [2.621, 2.094, 3.283], [4.395, 0.241, 1.704], [2.372, 8.665, 9.369]]}}, "structure_relaxed_by_dft": {"cubic_cell_side_angstrom": 10.924, "positions_angstrom": {"Ge": [[5.185, 5.408, 7.792], [0.728, 1.761, 7.804], [8.447, 4.113, 4.481], [9.655, 6.529, 10.681], [7.315, 10.18, 3.135], [8.799, 9.495, 9.539], [5.449, 1.769, 4.321], [3.326, 0.476, 8.067], [1.459, 6.974, 6.897], [3.602, 7.327, 4.36], [8.361, 1.866, 2.465], [1.14, 10.73, 1.979], [9.465, 6.849, 5.497], [10.206, 1.143, 10.748], [1.691, 9.819, 6.259], [9.87, 8.125, 2.68], [2.951, 4.488, 5.439]], "O": [[8.876, 8.533, 5.883], [3.291, 8.233, 2.951], [5.841, 10.102, 2.166], [5.234, 7.457, 4.906], [1.327, 0.769, 3.417], [1.538, 5.246, 6.191], [6.276, 4.099, 7.998], [9.434, 10.007, 8.047], [4.234, 5.301, 9.275], [2.76, 10.139, 1.461], [1.807, 3.681, 2.819], [0.911, 4.233, 8.562], [2.997, 2.815, 5.072], [0.392, 9.506, 5.151], [1.498, 6.523, 1.952], [9.173, 2.282, 0.725], [4.512, 5.574, 1.924], [4.177, 0.765, 3.644], [0.16, 2.787, 6.491], [6.563, 9.335, 7.205], [2.288, 6.715, 8.458], [8.668, 0.307, 5.637], [7.501, 1.12, 7.815], [7.211, 2.481, 9.749], [10.386, 7.13, 4.019], [4.271, 8.814, 8.916], [7.039, 9.874, 9.695], [8.799, 5.022, 10.485], [3.131, 5.62, 4.053], [3.258, 10.561, 6.477], [7.53, 3.237, 5.684], [5.191, 3.374, 3.635], [1.292, 8.705, 7.636], [5.622, 1.301, 5.97], [9.754, 4.956, 5.308], [1.257, 8.683, 10.732], [5.968, 7.203, 10.326], [3.404, 1.842, 1.667], [7.42, 5.042, 3.35], [2.452, 2.01, 8.057], [9.296, 2.931, 3.487], [9.473, 10.475, 10.797], [4.275, 5.122, 6.362], [9.567, 6.985, 1.406], [5.975, 6.974, 7.57], [8.896, 7.754, 9.655], [8.245, 8.651, 3.004], [7.717, 6.455, 5.579], [2.41, 10.489, 9.241], [0.379, 6.159, 10.285], [2.505, 7.861, 5.686], [10.598, 6.623, 6.949], [6.217, 4.714, 0.436], [0.382, 9.139, 2.23], [7.085, 2.933, 1.733], [5.368, 0.767, 0.173], [9.076, 3.99, 7.85], [8.747, 0.156, 2.399], [3.369, 7.4, 0.08], [2.672, 4.685, 0.255], [6.962, 1.185, 3.596], [0.722, 0.957, 0.752], [0.587, 0.228, 6.948], [10.529, 1.781, 9.162], [6.706, 9.741, 4.797], [4.983, 0.756, 8.428]], "Ti": [[6.016, 4.441, 2.397], [2.241, 8.073, 1.367], [5.921, 8.387, 8.888], [9.847, 10.076, 6.271], [10.654, 4.423, 7.078], [7.595, 3.005, 7.507], [6.311, 0.806, 9.621], [7.736, 3.656, 0.054], [4.786, 6.007, 10.917], [2.581, 5.092, 2.058], [6.724, 8.003, 5.781], [6.949, 0.066, 6.354], [1.817, 5.303, 9.66], [2.596, 2.081, 3.292], [4.368, 0.234, 1.704], [2.367, 8.64, 9.365]]}}, "run_times": ["melt and quench on the learned potential PET-MAD-S 1.6 (with VASP's single points, to correct its pressure), 6 runs (99 to 102 atoms): 7,818 to 10,914 s each on 4 vCPUs (AMD EPYC).", "r²SCAN+rVV10 relaxation in VASP, 6 runs (99 to 102 atoms): 655 to 3,686 s each on 16 vCPUs (AMD EPYC, Intel Xeon).", "r²SCAN response to a field in VASP, 4 runs (99 to 102 atoms): 1,100 to 3,808 s each on 16 vCPUs (AMD EPYC, Intel Xeon).", "r²SCAN+rVV10 force constants in VASP, 4 runs (99 to 102 atoms): 1,418 to 1,933 s each on 16 vCPUs (AMD EPYC, Intel Xeon).", "r²SCAN+rVV10 elastic constants in VASP, 6 runs (99 to 102 atoms): 1,893 to 3,644 s each on 16 vCPUs (AMD EPYC, Intel Xeon).", "HSE06 levels in VASP, 4 runs (99 to 102 atoms): 288 to 493 s each on 16 vCPUs (AMD EPYC, Intel Xeon).", "r²SCAN optical spectrum in VASP, 4 runs (99 to 102 atoms): 711 to 1,314 s each on 16 vCPUs (AMD EPYC, Intel Xeon).", "r²SCAN response to a field in VASP (again, by damped steps, as the Born charges had missed their sum rule) (99 atoms): 4,389 s on 16 vCPUs (AMD EPYC)."]}